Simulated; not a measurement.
{"formula": "LiBO2", "space_group": "I-42d", "property": "orbital make-up of the electronic states", "method": {"name": "r²SCAN, with Löwdin's projections of the states", "program": "our DFT code", "known_error": "In our tests on 61 crystals, our DFT code and VASP agreed within 0.05 eV on a centre and 1 point on a share nine times in ten, but another choice of orbitals often changes a share by 10 to 60% of itself, and typically moves a centre by 0.1 eV, or by 0.3 for an early metal's d and 0.7 for a metal's p."}, "notes": ["Our DFT code projects the states on free atoms' orbitals, made orthogonal by Löwdin's method, and our own script averages over energy, so counts and shares are approximate.", "A shell's centre is the mean energy of the middle 80% of its filled states, over all its element's atoms, and its marks are the means around their 10% and 90% points. Its count includes its share of the bonds, so a formally empty shell has one too.", "What a shell has below the lowest energy that is counted, as in the 2s bands of N, O and F, is left out, so its count can be short.", "Energies are from the valence-band top, and states are counted down to −12 eV. A shell may have gaps between its marks, so its centre is a mean and needn't be a level. Weight in a distant band can pull a mark far out, and the centre too.", "The shares of the highest filled and the lowest empty state are means over any states that are degenerate with them. Those within 0.3 eV can differ, since a flatter band nearby can outweigh that state.", "The remaining notes are on the crystal's structure and ground state.", "The measured crystal that matches it was made under high pressure, and may be only metastable at normal pressure.", "The gap in r²SCAN is typically 20 to 30% too narrow, by our tests."], "caution": "Some of these results are doubtful; see the notes after them.", "values": {"filled_shells": {"B 2p": {"electrons_per_atom": 1.1, "centre_eV": -5.25, "lower_mark_eV": -7.3, "upper_mark_eV": -2.2}, "O 2p": {"electrons_per_atom": 5.0, "centre_eV": -2.68, "lower_mark_eV": -6.9, "upper_mark_eV": -0.4}}, "shares_within_0.3_eV_of_the_valence_band_top_percent": {"O 2p": 97, "B 2p": 1, "the rest": 2}, "shares_within_0.3_eV_of_the_conduction_band_bottom_percent": {"B 2p": 31, "O 2p": 5, "the rest": 65}, "shares_of_the_highest_filled_state_percent": {"O 2p": 97, "B 2p": 1, "the rest": 2}, "shares_of_the_lowest_empty_state_percent": {"B 2p": 31, "O 2p": 4, "the rest": 64}}, "structure": {"cell": {"a": 4.177, "c": 6.535}, "sites": [["Li", "4a", 0, 0, 0], ["B", "4b", 0, 0, 0.5], ["O", "8d", 0.3412, 0.25, 0.125]], "relaxed_in": "r²SCAN", "starting_structure": "a measured one from the Crystallography Open Database"}, "ground_state": {"method": "r²SCAN", "program": "our DFT code", "energy_above_hull_meV_per_atom": 0, "magnetic_order": "none"}, "notes_on_the_results": {"notes": ["The rest of the states lies in shells that aren't named, such as most elements' outer s, or in no orbital, as between the atoms. At the conduction-band bottom it is so large that the named shells are a poor description. Most metals' empty p shells aren't projected on, so their neighbours' counts and shares take in part of that weight."]}, "run_times": {"this_property": ["Our DFT code, r²SCAN single point with density of states (8 atoms, 8×8×8 k-mesh, 17×17×17 k-mesh for the density of states): 4 s on 16 vCPUs (AMD EPYC)."]}}